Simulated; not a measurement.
{"formula": "GdCuO3", "space_group": "R-3c", "property": "electronic permittivity and Born charges", "method": {"name": "HSE06 perturbation theory, with the ions held, on the structure from r²SCAN, in its magnetic order and averaged over that order's domains", "program": "dft", "known_error": "In our tests of HSE06 on 15 magnetic insulators, beside four in which it gave no value or didn't finish, the electronic permittivity was typically 6% from the measured one, and no crystal's mean error was much over 10%, except in two compounds of Eu, whose values were 20 and 51% too high."}, "notes": ["The indices and the reflectance, at normal incidence, hold well below the gap and above the vibrations, and the polarisability is by Clausius and Mossotti's relation. A single permittivity is a mean over directions, and the single index and the reflectance follow from the mean electronic permittivity. The principal indices are listed lowest first, and the birefringence is their spread.", "Tensors have x along a and y in the plane of a and b, and a Born tensor is that of the atom at its site's listed position, with a row for each direction of the field.", "The structure's stability wasn't tested in HSE06.", "The remaining notes are on the crystal's structure and ground state.", "r²SCAN can choose the wrong magnetic order, or give one to a crystal that really has none."], "caution": "Some of these results are doubtful; see the notes after them.", "values": {"electronic_permittivity": 9.44, "refractive_index": 3.07, "principal_refractive_indices": [2.948, 3.133, 3.133], "birefringence": 0.186, "reflectance_below_the_gap": 0.259, "electronic_polarisability_Å3_per_formula_unit": 9.54, "electronic_permittivity_tensor": [[9.82, 0, 0], [0, 9.82, 0], [0, 0, 8.69]], "born_charges_e": [{"site": "Gd", "mean": 3.99, "tensor": [[4.16, 0, 0], [0, 4.16, 0], [0, 0, 3.64]]}, {"site": "Cu", "mean": 3.69, "tensor": [[3.95, -0.88, 0], [0.88, 3.95, 0], [0, 0, 3.16]]}, {"site": "O", "mean": -2.56, "tensor": [[-2.16, 0, 0], [0, -3.25, -0.81], [0, -0.88, -2.27]]}]}, "structure": {"cell": {"a": 5.44, "c": 12.682}, "sites": [["Gd", "6a", 0, 0, 0.25], ["Cu", "6b", 0, 0, 0], ["O", "18e", 0.4195, 0, 0.25]], "relaxed_in": "r²SCAN", "starting_structure": "a calculated one from the Alexandria database"}, "ground_state": {"method": "r²SCAN", "program": "dft", "energy_above_hull_meV_per_atom": 44, "magnetic_order": "antiferromagnetic"}, "notes_on_the_results": {"notes": ["Where the gap without exact exchange is narrow or closed, as it is here, HSE06's electronic permittivity can be far off.", "The remaining notes are on the crystal's structure and ground state.", "Another structure of this formula, one built by analogy in space group Pnma, lies 16 meV per atom below the crystal.", "Without a U, the gap in r²SCAN of a compound with moments on an open d shell can be several times too narrow."]}, "run_times": {"this_property": ["HSE06 single point (10 atoms, 4×4×4 k-mesh, spin-polarised): 30 s on 16 vCPUs (AMD EPYC).", "HSE06 DFPT permittivity and Born charges with their ground state (10 atoms, 4×4×4 k-mesh, 6×6×6 k-mesh for the field's response in a reduced basis, 8×8×8 k-mesh for the sum of the electric susceptibility, 3×3×3 k-mesh for the exact exchange in that response, spin-polarised): 19 min on 16 vCPUs (AMD EPYC).", "Together these used 5.1 vCPU-hours."]}}